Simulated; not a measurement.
{"formula": "Pr2O3", "space_group": "P-3m1", "property": "the gap in a hybrid whose exact exchange follows the crystal's screening at every distance", "method": {"name": "a range-separated dielectric-dependent hybrid, starting from the crystal as relaxed in r²SCAN", "program": "dft", "run_in": "DD-RSH-CAM", "in_general": "DD-RSH-CAM (Chen et al., 2018, Phys. Rev. Materials 2, 073803) has full exact exchange at short range, and at long range a share 1/ε∞, by r²SCAN. Elements beyond Ni bring spin–orbit coupling, except beside some lanthanides. Zero-point motion is omitted. On 37 semiconductors without O or Cu, at measured cells, its mean error was 0.16 eV, and plain HSE06's 0.22. Many oxides' gaps are 0.5 to 1 eV too wide. The DFT code gives the permittivity, the screening and the levels. Our own scripts fit the range, and find the band edges, taking levels between the k-mesh's points from a like hybrid of shorter range.", "caveats": ["A structure of 1926 has it in P321. This is the accepted one, in P-3m1.", "Our PAW files hold the 4f electrons of Pr in the core, as those of a trivalent ion, so its 4f moments and levels are left out unless a method treats that shell by name."]}, "notes": ["The DFT code calculated the crystal as relaxed in r²SCAN, with no atom moved, and made its orbitals self-consistent in the dielectric-dependent hybrid DD-RSH-CAM. Here its share of exact exchange falls from 100% at short range to 22.6% at long range, and the rest is PBE's. The share is half way down when two electrons are 0.35 Å apart.", "The 4f electrons of Pr are held in the core, so this is the gap between the other bands, and any 4f level inside it is missed. The hybrid's stated error wasn't measured on such crystals.", "The DFT code can't include spin–orbit coupling with that core."], "structure": {"cell": {"a": 3.895, "c": 6.087}, "sites": [["Pr", "2d", "1/3", "2/3", 0.2475], ["O", "1a", 0, 0, 0], ["O", "2d", "1/3", "2/3", 0.6453]], "relaxed_in": "r²SCAN", "starting_structure": "a calculated one from the Materials Project"}, "values": {"band_gap_by_DD-RSH-CAM_in_eV": 6.28, "excess_of_the_least_direct_gap_over_the_band_gap_by_DD-RSH-CAM_in_eV": 0.39, "electronic_permittivity_by_r²SCAN": 4.42, "inverse_range_of_the_screening_in_Å⁻¹": 1.36}, "notes_on_the_results": {"notes": ["The share at long range is the inverse of the electronic permittivity, which by perturbation theory in r²SCAN is 4.42, the mean of the principal values 4.33, 4.47 and 4.47.", "The inverse range, μ = 1.36 Å⁻¹, is fitted to the screening, as calculated at 312 wavevectors in the random-phase approximation on r²SCAN's bands.", "Band gap in DD-RSH-CAM, without spin–orbit coupling: 6.28 eV, indirect, from Γ to K. The least direct gap is 6.67 eV, at K."]}, "run_times": {"this_calculation": ["r²SCAN DFPT permittivity and Born charges with their ground state (5 atoms, 144 k-points, 144-point k-mesh for the field's response in a reduced basis): 50 s on 4 vCPUs (AMD EPYC).", "RPA@r²SCAN dielectric matrix at one q-point with its ground state (5 atoms, 9 k-points, 718 empty bands, 150 eV screening cutoff): 12 s on 4 vCPUs (Intel Xeon).", "DD-RSH-CAM single point (5 atoms, 75 k-points): 13 s on 16 vCPUs (AMD EPYC).", "DD-RSH-CAM's screened stand-in single point with band energies (5 atoms, 75 k-points, bands at 8 k-points): 22 s on 16 vCPUs (AMD EPYC).", "Together these used 13 vCPU-minutes."]}}